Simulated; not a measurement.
{"formula": "Li4CdZnSn2", "space_group": "P-4m2", "property": "relaxed structure and formation energy", "method": {"name": "r²SCAN", "program": "dft", "known_error": "On alloys and other crystals with few anions or none in our tests, it missed measured formation enthalpies by 0.05 eV per atom and volumes by 1.5% on average. Its competing phases and elements may have used any of our builds. Put on one zero, their energies agreed within 0.13 meV per atom in nine of ten, but about one magnetic run in fifty ended in another state."}, "notes": ["A learned potential took the relaxation's first steps, and DFT finished it. No distortion of lower symmetry was looked for, except any that an order of spins or orbitals brings, so the crystal may be unstable against one.", "The values with spin–orbit coupling rest on a further run, with no atom moved. All the others leave it out.", "The hull is built from a list of measured and predicted phases of these elements, in the same method. Most of those were relaxed by a learned potential and then loosely by DFT, which in a few left the potential's cell as it was.", "A label such as Li1 counts that element's sites, in the structure's order.", "The formation energy is relative to bcc Li, hcp Cd, hcp Zn and grey Sn.", "Our list of phases has no other structure of this formula, so none was compared.", "r²SCAN puts grey tin, the reference for Sn, about 0.1 eV per atom too far below white tin, the metal (against the real difference in Mehl et al., arXiv:2010.07168). So a metal's formation energy can be about 0.1 eV too high for each Sn atom, as our fit to measured intermetallics also finds, with a wide scatter. That changes its energy above the hull only where elemental Sn is a competing phase."], "caution": "Some of these results are doubtful; see the notes after them.", "structure": {"cell": {"a": 4.669, "c": 6.643}, "sites": [["Li", "1a", 0, 0, 0], ["Li", "1c", 0.5, 0.5, 0.5], ["Li", "2g", 0, 0.5, 0.2647], ["Cd", "1b", 0.5, 0.5, 0], ["Zn", "1d", 0, 0, 0.5], ["Sn", "2g", 0, 0.5, 0.7364]], "relaxed_in": "r²SCAN", "before_relaxation": {"source": "a calculated one from the Open Quantum Materials Database", "space_group": "P-4m2", "cell": {"a": 4.653, "c": 6.576}, "sites": [["Li", "1a", 0, 0, 0], ["Li", "1c", 0.5, 0.5, 0.5], ["Li", "2g", 0, 0.5, 0.2582], ["Cd", "1b", 0.5, 0.5, 0], ["Zn", "1d", 0, 0, 0.5], ["Sn", "2g", 0, 0.5, 0.7349]]}}, "values": {"formation_energy_eV_per_atom": -0.356, "energy_above_hull_meV_per_atom": 9, "cohesive_energy_eV_per_atom": 2.28, "band_gap_eV": 0.0, "states_at_fermi_level_per_eV_per_atom": 0.017, "unenhanced_sommerfeld_coefficient_mJ_per_K2_per_mol_of_atoms": 0.04, "density_g_per_cm3": 5.08, "volume_Å3_per_atom": 18.1, "magnetic_order": "none", "formation_energy_with_spin_orbit_eV_per_atom": -0.357, "band_gap_with_spin_orbit_eV": 0.0, "states_at_fermi_level_with_spin_orbit_per_eV_per_atom": 0.02, "dimensions_of_bonding": 3, "is_polar": false, "nearest_neighbours_Å": {"Li–Li": 2.81, "Li–Sn": 2.81, "Li–Zn": 2.81, "Cd–Sn": 2.92}, "neighbours": {"Li1": "4 Sn at 2.92 Å, 4 Li at 2.92 Å, 4 Cd at 3.30 Å and 2 Zn at 3.32 Å", "Li2": "4 Li at 2.81 Å, 4 Sn at 2.81 Å, 4 Zn at 3.30 Å and 2 Cd at 3.32 Å", "Li3": "4 Li (2 at 2.81 and 2 at 2.92 Å), 2 Zn at 2.81 Å, 2 Cd at 2.92 Å and 5 Sn (1 at 3.13 and 4 at 3.30 Å) [1 more Sn at 3.51 Å]", "Cd": "4 Sn at 2.92 Å and 10 Li (4 at 2.92, 4 at 3.30 and 2 at 3.32 Å)", "Zn": "10 Li (4 at 2.81, 4 at 3.30 and 2 at 3.32 Å) and 4 Sn at 2.81 Å", "Sn": "9 Li at 2.81 to 3.30 Å, 2 Zn at 2.81 Å and 2 Cd at 2.92 Å [1 more Li at 3.51 Å]"}, "lowest_mixture_of_other_formulas": [{"formula": "Li7Zn4Sn4", "space_group": "Amm2", "share_of_atoms": 0.469, "formation_energy_eV_per_atom": -0.359, "structure_is_from": "our own calculations"}, {"formula": "Li2CdSn", "space_group": "F-43m", "share_of_atoms": 0.375, "formation_energy_eV_per_atom": -0.362, "structure_is_by_analogy": true}, {"formula": "Li3CdSn", "space_group": "Cmcm", "share_of_atoms": 0.156, "formation_energy_eV_per_atom": -0.395, "structure_is_by_analogy": true}], "energy_above_that_mixture_meV_per_atom": 9}, "notes_on_the_results": {"notes": ["The states at the Fermi level are averaged over about 0.1 eV. The mesh of k-points doesn't resolve so few, so they and the Sommerfeld coefficient are only rough.", "No moments survive from a start with parallel spins.", "It has no gap, as the valence and conduction bands overlap, by at least 0.04 eV.", "With spin–orbit coupling it has no gap, as the valence and conduction bands overlap by at least 0.20 eV. Without it there is none, as they overlap by at least 0.04 eV. The two overlaps come from different k-points, so a change in them needn't all be the coupling's.", "Its bands, in r²SCAN, touch or overlap only slightly, and that functional can close a real gap."]}, "run_times": {"relaxation_and_ground_state": ["The learned potential PET-MAD, first guess at the structure, which DFT may not use (8 atoms): 9 s on 4 vCPUs (AMD EPYC).", "r²SCAN single point, 4 runs (8 atoms): from 8 s (216 k-points, light settings) to 26 s (640 k-points) on 4 vCPUs (Intel Xeon), summing to 63 s.", "r²SCAN relaxation (8 atoms, 256 k-points, 5 steps): 44 s on 4 vCPUs (Intel Xeon).", "r²SCAN single point with band energies, 2 runs (8 atoms, 294 k-points): 9 s (bands at 13 k-points) and 30 s (bands at 157 k-points) on 4 vCPUs (Intel Xeon).", "r²SCAN single point with band energies (8 atoms, 294 k-points, bands at 482 k-points): 18 s on 16 vCPUs (Intel Xeon).", "r²SCAN single point with density of states (8 atoms, 108 k-points, 864-point k-mesh for the density of states): 10 s on 4 vCPUs (Intel Xeon).", "r²SCAN+SOC single point with density of states (8 atoms, 108 k-points, 864-point k-mesh for the density of states): 17 s on 16 vCPUs (Intel Xeon).", "r²SCAN+SOC single point with band energies (8 atoms, 108 k-points, bands at 11 k-points): 19 s on 4 vCPUs (Intel Xeon).", "Together these used 22 vCPU-minutes."]}}